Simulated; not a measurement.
{"formula": "Ca2AgTeO6", "space_group": "P1", "property": "orbital make-up of the electronic states", "method": {"name": "r²SCAN, with Löwdin's projections of the states", "program": "our DFT code", "known_error": "In our tests on 61 crystals, our DFT code and VASP agreed within 0.05 eV on a centre and 1 point on a share nine times in ten, but another choice of orbitals often changes a share by 10 to 60% of itself, and typically moves a centre by 0.1 eV, or by 0.3 for an early metal's d and 0.7 for a metal's p."}, "notes": ["Our DFT code projects the states on free atoms' orbitals, made orthogonal by Löwdin's method, and our own script averages over energy, so counts and shares are approximate.", "A shell's centre is the mean energy of the middle 80% of its filled states, over all its element's atoms, and its marks are the means around their 10% and 90% points. Its count includes its share of the bonds, so a formally empty shell has one too.", "What a shell has below the lowest energy that is counted, as in the 2s bands of N, O and F, is left out, so its count can be short.", "Energies are from the valence-band top, and states are counted down to −12 eV, or −17 for Te 5s. A shell may have gaps between its marks, so its centre is a mean and needn't be a level. Weight in a distant band can pull a mark far out, and the centre too.", "The shares of the highest filled and the lowest empty state are means over any states that are degenerate with them. Those within 0.3 eV can differ, since a flatter band nearby can outweigh that state.", "The rest of the states lies in shells that aren't named, such as most elements' outer s, or in no orbital, as between the atoms. Most metals' empty p shells aren't projected on, so their neighbours' counts and shares take in part of that weight.", "The empty d shell of Ca is projected on for the shares, and not for the counts.", "The d shell of Ca is wide enough to take in part of the neighbours' states, so its weight in the filled states can be too high.", "These states are calculated without spin–orbit coupling, which would split Te 5p.", "The remaining notes are on the crystal's structure and ground state.", "r²SCAN can choose the wrong magnetic order, or give one to a crystal that really has none."], "caution": "The crystal's structure or ground state is in some doubt; see the notes after the results.", "structure": {"cell": {"a": 5.469, "b": 5.573, "c": 5.79, "alpha": 117.88, "beta": 117.79, "gamma": 89.97}, "sites": [["Ag", "1a", 0, 0, 0], ["Ca", "1a", 0.2735, 0.8126, 0.5301], ["Ca", "1a", 0.7654, 0.3271, 0.5347], ["Te", "1a", 0.4916, 0.476, 0.9763], ["O", "1a", 0.1783, 0.2457, 0.5563], ["O", "1a", 0.241, 0.6949, 0.0698], ["O", "1a", 0.3713, 0.2124, 0.0624], ["O", "1a", 0.6222, 0.6932, 0.8528], ["O", "1a", 0.696, 0.2072, 0.8323], ["O", "1a", 0.8042, 0.6727, 0.39]], "relaxed_in": "r²SCAN", "starting_structure": "a calculated one from the Alexandria database"}, "values": {"filled_shells": {"Ag 4d": {"electrons_per_atom": 9.4, "centre_eV": -2.97, "lower_mark_eV": -4.8, "upper_mark_eV": -0.9}, "Te 5s": {"electrons_per_atom": 0.7, "centre_eV": -9.54, "lower_mark_eV": -9.7, "upper_mark_eV": -7.8}, "Te 5p": {"electrons_per_atom": 1.2, "centre_eV": -5.56, "lower_mark_eV": -6.3, "upper_mark_eV": -3.2}, "O 2p": {"electrons_per_atom": 5.1, "centre_eV": -2.55, "lower_mark_eV": -5.6, "upper_mark_eV": -0.8}}, "shares_within_0.3_eV_of_the_valence_band_top_percent": {"O 2p": 63, "Ag 4d": 30, "Ca 3d": 1, "Te 5p": 1, "the rest": 4}, "shares_within_0.3_eV_of_the_conduction_band_bottom_percent": {"O 2p": 50, "Ag 4d": 42, "Ca 3d": 1, "Te 5p": 1, "Te 5s": 1, "the rest": 5}, "shares_of_the_highest_filled_state_percent": {"O 2p": 62, "Ag 4d": 32, "Ca 3d": 1, "Te 5p": 1, "the rest": 4}, "shares_of_the_lowest_empty_state_percent": {"O 2p": 51, "Ag 4d": 40, "Ca 3d": 2, "Te 5s": 1, "Te 5p": 1, "the rest": 5}}, "ground_state": {"method": "r²SCAN", "program": "our DFT code", "energy_above_hull_meV_per_atom": 69, "magnetic_order": "antiferromagnetic"}, "notes_on_the_results": {"notes": ["The remaining notes are on the crystal's structure and ground state.", "Without a U, the gap in r²SCAN of a compound with moments on an open d shell can be several times too narrow."]}, "run_times": {"this_property": ["Our DFT code, r²SCAN single point with density of states, 2 runs (20 atoms, 168 k-points, 792-point k-mesh for the density of states, spin-polarised): 5.9 to 6.2 min each on 16 vCPUs (AMD EPYC).", "Of these, the runs added for the analysis of the shells (methods run: r²SCAN) used 99 vCPU-minutes.", "Of these, the runs added for the analysis of the band edges (methods run: r²SCAN) used 94 vCPU-minutes.", "A calculation may also rest on runs that weren't added for it."]}}